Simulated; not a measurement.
{"property": "energy of a planar fault in a random alloy", "host": "AlN", "host_structure": "wurtzite", "alloy": "Al(1−x)Y(x)N at x = 0.083", "fault": "I2 stacking fault on (0 0 0 1)", "series": ["The I2 stacking fault on (0 0 0 1) in wurtzite Al(1−x)Y(x)N", "The I2 stacking fault on (0 0 0 1) in wurtzite AlN with a guest on a twelfth of the sites of Al"], "definition": "The energy is the excess over the same cell before it slips, for each unit of area. It's the mean over six planes, each slipped in turn in its three directions, with no atoms changing places, and so with no segregation. The alloy is taken as random, in the host's structure, and needn't be stable so.", "method": "r²SCAN, with plane waves and PAW, in a leaning periodic cell of 144 atoms with no vacuum, and one fault in its 15 Å. The cell is a special quasirandom one of our own making, with as many guests in each plane, annealed so that their pairs, and the changes in those on slipping, are near a random alloy's. Its volume and c/a and atoms were relaxed. After each slip the atoms and the cell's height relaxed again. The plane waves faded out smoothly about a cutoff of 510 eV, with Gaussian smearing of 0.02 eV, and energies are taken to zero width. It was relaxed on 2×2×1 k-points, and its energy is on 3×3×2. The DFT code's search for lower electronic states ran on each final structure, and included magnetic ones. HSE06 and PBEsol repeated every slip as single points on r²SCAN's structures, at 480 and 480 eV. The structures were scaled by 1.002 for PBEsol, which brings the pure host to that functional's own volume. HSE06 took the coarser mesh, and its energies add r²SCAN's change from that to the finer one. There is no spin–orbit coupling, and no vibration or temperature. r²SCAN took 3 such cells, from different seeds, and the energy is their mean. The other methods took the first alone, and add r²SCAN's change from that to the mean. The details below are the first's.", "known_errors": "The changes from the pure host missed their check against six measured alloys, of Cu, Ag, Ni and Ge. All fell, as measured, but five fell too far, and the median error was 91% (19 mJ/m²). In Cu that can take the energy below zero, where the measured ones stay positive. The one semiconductor was GeSi, whose measured change is within its own error. Real alloys needn't be random. Denser k-meshes moved three metallic alloys' energies by about 2 mJ/m² or less, which is up to a third of a small one. Six pure metals in this short cell were within 3 mJ/m² of their own records, which is 16% for Ag. Dilute cells from different seeds can be alike, and then understate the error.", "fault_energy_mJ_per_m2": {"r2SCAN": 278, "HSE06": 301, "PBEsol": 263}, "agreement": "The methods agree on the sign. They span 38, or 14% of their mean size.", "by_cell_r2SCAN_mJ_per_m2": [265, 273, 294], "by_slip_mJ_per_m2": {"r2SCAN": [299, 261, 235, 253, 295, 251, 279, 305, 242, 270, 277, 290, 248, 255, 250, 261, 252, 252], "HSE06": [322, 284, 260, 276, 317, 274, 303, 328, 267, 293, 300, 313, 271, 278, 272, 285, 276, 277], "PBEsol": [279, 245, 224, 239, 275, 237, 264, 285, 231, 256, 263, 274, 237, 242, 236, 249, 240, 240]}, "standard_deviation_of_single_slips_r2SCAN_mJ_per_m2": 20.8, "at_the_fault_r2SCAN": {"on_the_coarser_mesh_mJ_per_m2": 268, "expansion_along_the_normal_ang": 0.085, "bonds_across_a_plane": {"Al–N": {"count": 33.0, "mean_ang": 1.909}, "N–Y": {"count": 3.0, "mean_ang": 2.191}}}, "before_the_slip_r2SCAN": {"a_ang": 3.17, "c_ang": 5.029, "a_over_the_host's": 1.0202, "bonds_in_the_cell": {"Al–N": {"count": 264.0, "mean_ang": 1.904}, "N–Y": {"count": 24.0, "mean_ang": 2.188}}, "mean_bader_charges_e": {"Al": 2.5, "Y": 1.98, "N": -2.45}, "cell_ang": [[9.51, -5.49, 0.0], [0.0, 10.981, 0.0], [0.0, 0.0, 15.086]], "atoms_ang": ["Al 1.600 0.922 0.279", "Al 3.083 3.686 0.303", "Al 4.721 0.915 0.229", "Y 6.334 3.676 0.196", "Al 7.930 0.841 0.334", "Al 0.061 9.179 0.287", "Al 1.553 6.397 0.299", "Al 3.108 -1.865 0.278", "Al 4.670 6.435 0.320", "Al 6.385 -1.881 0.304", "Al 8.008 -4.547 0.349", "Al 0.013 3.640 0.289", "N 1.609 0.915 2.196", "N 3.153 3.721 2.224", "N 4.730 1.202 2.080", "N 6.334 3.771 2.409", "N 7.905 0.905 2.350", "N -0.041 9.169 2.208", "N 1.563 6.371 2.221", "N 2.945 -1.956 2.149", "N 4.728 6.420 2.239", "N 6.533 -1.970 2.157", "N 7.988 -4.602 2.256", "N 0.064 3.615 2.194", "Al 3.145 1.915 2.789", "Al 4.714 4.627 2.881", "Al 6.258 1.952 2.817", "Al 7.942 4.598 2.870", "Al 0.058 7.368 2.800", "Al 1.537 -0.911 2.789", "Al 3.133 7.289 2.813", "Y 4.751 -0.883 2.753", "Al 6.380 -3.728 2.797", "Al 7.999 -1.045 2.783", "Al 0.037 1.810 2.825", "Al 1.573 4.569 2.801", "N 3.130 1.849 4.708", "N 4.694 4.635 4.805", "N 6.064 1.965 4.674", "N 7.936 4.583 4.762", "N 0.245 7.470 4.723", "N 1.649 -0.858 4.693", "N 3.253 7.355 4.734", "N 4.788 -0.895 4.973", "N 6.332 -3.726 4.752", "N 7.932 -1.237 4.652", "N 0.030 1.776 4.740", "N 1.567 4.556 4.701", "Al 1.605 0.925 5.320", "Al 3.144 3.655 5.325", "Al 4.669 0.966 5.403", "Al 6.295 3.714 5.298", "Y 7.879 0.879 5.152", "Al 0.071 9.271 5.297", "Al 1.707 6.385 5.254", "Al 3.165 -1.813 5.357", "Al 4.768 6.418 5.394", "Al 6.346 -1.929 5.380", "Al 7.943 -4.577 5.338", "Al 0.029 3.582 5.320", "N 1.613 0.964 7.230", "N 3.183 3.599 7.228", "N 4.710 0.934 7.302", "N 6.376 3.634 7.222", "N 7.728 0.804 7.340", "N 0.017 9.429 7.167", "N 1.829 6.244 7.103", "N 3.127 -1.811 7.249", "N 4.813 6.401 7.409", "N 6.341 -1.862 7.286", "N 7.946 -4.530 7.258", "N 0.016 3.676 7.241", "Al 3.160 1.823 7.871", "Al 4.771 4.458 7.797", "Al 6.280 1.813 7.904", "Al 7.914 4.627 7.816", "Y 0.069 7.343 7.815", "Al 1.590 -0.818 7.849", "Al 3.157 7.349 7.780", "Al 4.745 -0.915 7.799", "Al 6.433 -3.624 7.887", "Al 7.910 -0.958 7.878", "Al 0.041 1.852 7.822", "Al 1.647 4.529 7.818", "N 3.145 1.771 9.769", "N 4.755 4.245 9.678", "N 6.330 1.776 9.832", "N 7.907 4.552 9.750", "N -0.062 7.340 9.995", "N 1.532 -0.867 9.768", "N 2.847 7.469 9.641", "N 4.729 -0.933 9.733", "N 6.579 -3.528 9.812", "N 7.980 -0.887 9.775", "N 0.085 1.862 9.721", "N 1.603 4.595 9.754", "Al 1.586 0.918 10.369", "Al 3.136 3.567 10.341", "Al 4.725 0.889 10.360", "Al 6.354 3.585 10.394", "Al 7.910 0.901 10.407", "Al -0.005 9.168 10.413", "Al 1.502 6.414 10.429", "Al 3.100 -1.781 10.334", "Y 4.676 6.372 10.124", "Al 6.380 -1.713 10.335", "Al 8.072 -4.584 10.292", "Al 0.016 3.663 10.349", "N 1.635 0.900 12.277", "N 3.098 3.615 12.244", "N 4.713 0.934 12.279", "N 6.339 3.674 12.381", "N 7.939 0.931 12.304", "N 0.064 9.121 12.304", "N 1.533 6.378 12.325", "N 3.177 -1.838 12.274", "N 4.515 6.305 12.297", "N 6.334 -1.552 12.224", "N 8.206 -4.699 12.147", "N -0.015 3.646 12.272", "Al 3.157 1.834 12.858", "Al 4.616 4.552 12.857", "Al 6.339 1.755 12.839", "Al 8.052 4.571 12.842", "Al -0.017 7.318 12.877", "Al 1.607 -0.908 12.870", "Al 3.080 7.307 12.895", "Al 4.726 -0.867 12.888", "Y 6.382 -3.675 12.767", "Al 7.949 -0.856 12.881", "Al 0.088 1.813 12.859", "Al 1.557 4.561 12.876", "N 3.154 1.860 14.763", "N 4.497 4.690 14.728", "N 6.356 1.560 14.707", "N 8.161 4.717 14.711", "N -0.033 7.326 14.832", "N 1.620 -0.891 14.773", "N 3.105 7.334 14.794", "N 4.734 -0.967 14.869", "N 6.345 -3.727 14.970", "N 7.952 -0.961 14.803", "N 0.036 1.853 14.778", "N 1.527 4.584 14.787"]}, "run_times": ["r²SCAN relaxation of the perfect crystal, in the DFT code (4 atoms): 10 s on 8 vCPUs (AMD EPYC).", "r²SCAN relaxation and single point of the perfect alloy, in the DFT code, 3 runs (144 atoms): 827 to 1,174 s each on 16 vCPUs (AMD EPYC 9755, Intel Xeon).", "r²SCAN relaxation and single point of the alloy, slipped on one plane, in the DFT code, 54 runs (144 atoms): 261 to 1,576 s each on 16 vCPUs (AMD EPYC, AMD EPYC 9755, Intel Xeon).", "HSE06 single points on r²SCAN's structures, in the DFT code (144 atoms): 6,014 s on 32 vCPUs (AMD EPYC 9755).", "PBEsol search for the perfect crystal's volume, in the DFT code (4 atoms): 4 s on 8 vCPUs (AMD EPYC).", "PBEsol single points on r²SCAN's structures, in the DFT code, 19 runs (144 atoms): 95 to 292 s each on 16 vCPUs (AMD EPYC, AMD EPYC 9755, Intel Xeon, Intel Xeon 6975P-C)."]}